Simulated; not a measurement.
{"formula": "TiNbZn2", "space_group": "P4/mmm", "property": "magnetic ground state among collinear orders", "method": {"name": "r²SCAN", "program": "dft", "known_error": "On metals with no moment on V to Ni or in an f shell in our tests, it told rightly whether a magnet has a net moment or is an antiferromagnet in 4 of 7, gave moments to 7 of 18 that have no magnetic order, and made weak magnets' moments several times too large. Its competing phases and elements may have used any of our builds. Put on one zero, their energies agreed within 0.13 meV per atom in nine of ten, but about one magnetic run in fifty ended in another state."}, "notes": ["The moments are spins alone, and a site's is that within a sphere whose radius is about 0.4 of its atom's shortest bond."], "caution": "Some of these results are doubtful; see the notes after them.", "values": {"magnetic_order": "antiferromagnetic", "kind_of_order_is_decided_in_this_method": false, "net_moment_μB_per_formula_unit": 0.0, "site_moments_μB": {"Ti": [0.28, -0.28]}, "list_of_orders": [{"order": "spins opposed in all of the Ti–Ti pairs at 3.90 Å and half at 3.98 Å", "energy_meV_per_magnetic_atom": -1.6}, {"order": "the ground state's order (spins opposed in none of the Ti–Ti pairs at 3.90 Å and half at 3.98 Å)", "energy_meV_per_magnetic_atom": -1.5}, {"order": "no moments", "energy_meV_per_magnetic_atom": 0}]}, "structure": {"cell": {"a": 3.983, "c": 3.904}, "sites": [["Ti", "1a", 0, 0, 0], ["Nb", "1c", 0.5, 0.5, 0], ["Zn", "2e", 0, 0.5, 0.5]], "relaxed_in": "r²SCAN", "starting_structure": "a calculated one from the Alexandria database"}, "ground_state": {"method": "r²SCAN", "program": "dft", "energy_above_hull_meV_per_atom": 31}, "notes_on_the_results": {"notes": ["By their coarse meshes of k-points, the list's energies can be several meV off.", "The magnetic order is undecided, since the lowest states are too close to rank with confidence. The values are for one of them. Spins are parallel out to 3.90 Å, and opposed in half of the Ti–Ti pairs at 3.98 Å and in half at 5.58 Å. The spins form alternating (100) layers, 4.0 Å apart. Only some starts reach its moments, and DFT often gives such a metal moments that the real one lacks, so this one's may not be real.", "This is the lowest state found from eight collinear starts. The list's distances and energies, per Ti, are from rougher runs with fewer k-points, on the structure relaxed from parallel spins. With the two compared states relaxed and with the full k-points, this state lies 0.6 meV per Ti below the state without moments."]}}